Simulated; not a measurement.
{"formula": "Sn(SO3)2", "space_group": "P2_1/c", "property": "electric field gradients and quadrupole couplings", "method": {"name": "r²SCAN", "program": "dft", "known_error": "In our tests on 74 crystals, 83 quadrupole couplings of various elements lay typically 10% from the measured ones, and within 25% four times in five, though small ones can be far off."}, "notes": ["The gradients are for atoms at rest. Vzz is the tensor's principal value of largest size. A coupling is the size of eQVzz/h, for the isotope's tabulated quadrupole moment Q (Stone, IAEA, INDC(NDS)-0833, 2021). A site's number counts its element's sites in the structure's order.", "Spin–orbit coupling is left out, which can move the gradients at and beside Sn. In our tests it moved some heavy elements' by next to nothing, and Bi's in Bi₂Se₃ by over half.", "The remaining notes are on the crystal's structure and ground state.", "The gap in r²SCAN is typically 20 to 30% too narrow, by our tests."], "caution": "Some of these results are doubtful; see the notes after them.", "structure": {"cell": {"a": 4.734, "b": 8.421, "c": 7.083, "beta": 114}, "sites": [["Sn", "2a", 0, 0, 0], ["S", "4e", 0.3432, 0.1589, 0.7092], ["O", "4e", 0.0859, 0.0769, 0.7522], ["O", "4e", 0.2746, 0.1619, 0.2107], ["O", "4e", 0.3693, 0.6511, 0.581]], "relaxed_in": "r²SCAN", "starting_structure": "a guess, made by putting other elements into another crystal's structure, and relaxing or resizing it with learned potentials"}, "values": {"sites": {"Sn": {"Vzz_1e21_V_per_m2": 2.6, "asymmetry": 0.84}, "S": {"Vzz_1e21_V_per_m2": -22.2, "asymmetry": 0.08, "isotope": "33S", "quadrupole_coupling_size_MHz": 37.3, "highest_NQR_line_MHz": 18.7}, "O1": {"Vzz_1e21_V_per_m2": 14.7, "asymmetry": 0.27, "Vzz_axis": "towards a neighbouring S", "isotope": "17O", "quadrupole_coupling_size_MHz": 9.1, "highest_NQR_line_MHz": 2.69}, "O2": {"Vzz_1e21_V_per_m2": 14.5, "asymmetry": 0.36, "Vzz_axis": "towards a neighbouring S", "isotope": "17O", "quadrupole_coupling_size_MHz": 8.95, "highest_NQR_line_MHz": 2.62}, "O3": {"Vzz_1e21_V_per_m2": 14.0, "asymmetry": 0.43, "Vzz_axis": "at 12° to its shortest bond (to S)", "isotope": "17O", "quadrupole_coupling_size_MHz": 8.69, "highest_NQR_line_MHz": 2.52}}}, "ground_state": {"method": "r²SCAN", "program": "dft", "energy_above_hull_meV_per_atom": 53, "magnetic_order": "none"}, "notes_on_the_results": {"notes": ["By Löwdin's projections, O1's p orbital along the axis of Vzz holds 1.40 electrons, and the two across it 1.80 each on average; O2's p orbital along the axis of Vzz holds 1.40 electrons, and the two across it 1.80 each on average; O3's p orbital along the axis of Vzz holds 1.40 electrons, and the two across it 1.79 each on average. These counts move charge from anions to cations, so they compare only between sites with like neighbours, and to about 0.03 electron. In our tests such counts followed large changes of a gradient, but not always those of about 10%.", "Where the asymmetry is near 1, Vzz's sign and axis say little."]}, "run_times": {"this_property": ["r²SCAN single point with electric field gradients (18 atoms, 144 k-points): 7 s on 16 vCPUs (AMD EPYC).", "r²SCAN single point (18 atoms, 144 k-points): 9 s on 16 vCPUs (AMD EPYC).", "Together these used 4.3 vCPU-minutes."]}}